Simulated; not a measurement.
{"formula": "Mg3Ag2Ga2", "space_group": "Immm", "property": "electric field gradients and quadrupole couplings", "method": {"name": "r²SCAN", "program": "dft", "known_error": "In our tests on 74 crystals, 83 quadrupole couplings of various elements lay typically 10% from the measured ones, and within 25% four times in five, though small ones can be far off."}, "notes": ["The gradients are for atoms at rest. Vzz is the tensor's principal value of largest size. A coupling is the size of eQVzz/h, for the isotope's tabulated quadrupole moment Q (Stone, IAEA, INDC(NDS)-0833, 2021). A site's number counts its element's sites in the structure's order."], "caution": "Some of these results are doubtful; see the notes after them.", "structure": {"cell": {"a": 3.132, "b": 4.472, "c": 18.37}, "sites": [["Mg", "2a", 0, 0, 0], ["Mg", "4j", 0.5, 0, 0.2979], ["Ag", "4j", 0.5, 0, 0.1427], ["Ga", "4i", 0, 0, 0.4315]], "relaxed_in": "r²SCAN", "starting_structure": "a calculated one from the Alexandria database"}, "values": {"sites": {"Mg1": {"Vzz_1e21_V_per_m2": 0.25, "asymmetry": 0.58, "isotope": "25Mg", "quadrupole_coupling_size_MHz": 1.19, "highest_NQR_line_MHz": 0.336}, "Mg2": {"Vzz_1e21_V_per_m2": 0.3, "asymmetry": 0.15, "isotope": "25Mg", "quadrupole_coupling_size_MHz": 1.43, "highest_NQR_line_MHz": 0.428}, "Ag": {"Vzz_1e21_V_per_m2": 4.57, "asymmetry": 0.8}, "Ga": {"Vzz_1e21_V_per_m2": 7.9, "asymmetry": 0.04, "Vzz_axis": "along a", "isotope": "69Ga", "quadrupole_coupling_size_MHz": 32.7, "highest_NQR_line_MHz": 16.3}}}, "ground_state": {"method": "r²SCAN", "program": "dft", "energy_above_hull_meV_per_atom": 42, "magnetic_order": "none"}, "notes_on_the_results": {"notes": ["By Löwdin's projections, Ga's p orbital along the axis of Vzz holds 0.80 electrons, and the two across it 1.08 each on average. These counts move charge from anions to cations, so they compare only between sites with like neighbours, and to about 0.03 electron. In our tests such counts followed large changes of a gradient, but not always those of about 10%.", "At Mg1, Mg2 and Ag, a coarser mesh of k-points may change the gradient by up to a quarter, or by 0.04 × 10²¹ V/m² where it is small."]}, "run_times": {"this_property": ["r²SCAN single point with electric field gradients, 2 runs (7 atoms): 11 s (1,600 k-points) and 20 s (3,240 k-points) on 16 vCPUs (AMD EPYC).", "r²SCAN single point (7 atoms, 720 k-points): 34 s on 4 vCPUs (Intel Xeon).", "Together these used 11 vCPU-minutes."]}}